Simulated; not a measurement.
{"series": "dissociative adsorption, as the reaction changes (crystal: AlN; face: (10-10); cover of the other sites: none; at two bonded surface atoms (bare Al and bare N))", "what_changes": "the reaction", "about": "These values are gathered from the members' own records, and the series may have further members that aren't given here. A pair of members is compared in the methods that have both. The methods disagree on it if two put it in opposite orders, each by more than any stated margin, and it's otherwise too close to tell if one is within that margin. Signs are counted likewise. A percentage is null where the mean size is within the margin. Agreement between methods doesn't show that they're right.", "quantities": [{"quantity": "the barrier from the lowest earlier minimum on the surface to the saddle, in eV", "methods_and_checks": ["Plane-wave PAW DFT on slabs in the DFT code, with no zero-point terms. A learned potential proposed the structures, r²SCAN+rVV10 converged them, and any other method is a single point on those. This sort of step missed our check against measurements. Against 3 measured activation energies of hydrides' and HCl's sticking on Si(001) and Ge(001), with zero-point terms added and the lowest of our mechanisms for each, r²SCAN+rVV10 was off by 0.33 eV on average (98% of their mean size), and too low in each. On the same structures the error was 0.26 eV (77%) in HSE06-D3(BJ), 0.21 eV (62%) in rev-vdW-DF2, 0.19 eV (57%) in RPBE. An apparent activation energy of sticking is only a rough measure of the saddle's energy from the gas. RPBE has no dispersion term, so can put a state that dispersion binds, as it does a large adsorbed molecule, far too high. The methods' agreement is therefore also counted without it."], "members": [{"member": "Al(CH₃)₃(g) → Al(CH₃)₂* + CH₃*", "note": "In its lowest product a fragment is also bonded to a further atom of the surface, and other members may have missed such a form.", "r²SCAN+rVV10": 0.07, "HSE06-D3(BJ)": 0.07, "rev-vdW-DF2": 0.05, "RPBE": 0.07, "ωB97M-V": 0.02}, {"member": "AlCl₃(g) → AlCl₂* + Cl*", "r²SCAN+rVV10": 0.24, "HSE06-D3(BJ)": 0.26, "rev-vdW-DF2": 0.24, "RPBE": 0.09, "ωB97M-V": 0.27}, {"member": "C₃H₈(g) → CH(CH₃)₂* + H*", "r²SCAN+rVV10": 0.84, "HSE06-D3(BJ)": 0.85, "rev-vdW-DF2": 0.84, "RPBE": 0.92, "ωB97M-V": 1.02}, {"member": "Ga(CH₃)₃(g) → Ga(CH₃)₂* + CH₃*", "note": "A path with no barrier was found."}, {"member": "Ga(C₂H₅)₃(g) → Ga(C₂H₅)₂* + C₂H₅*", "note": "A path with no barrier was found."}, {"member": "GaCl₃(g) → GaCl₂* + Cl*", "note": "Only a later part of the step has a saddle."}, {"member": "GeH₄(g) → GeH₃* + H*", "note": "Its reaction energy is for the product in which GeH₃ goes to the Al atom and H to the N atom, and its other values are for a path on which GeH₃ goes to the N atom and H to the Al atom.", "r²SCAN+rVV10": 0.3, "HSE06-D3(BJ)": 0.24, "rev-vdW-DF2": 0.32, "RPBE": 0.35, "ωB97M-V": 0.36}, {"member": "H₂O(g) → OH* + H*", "note": "No path was found."}, {"member": "In(CH₃)₃(g) → In(CH₃)₂* + CH₃*", "note": "A path with no barrier was found."}, {"member": "Mg(C₅H₅)₂(g) → MgC₅H₅* + C₅H₅*", "note": "No stable product was found."}, {"member": "NH₃(g) → NH₂* + H*", "note": "In its lowest product a fragment is also bonded to a further atom of the surface, and other members may have missed such a form.", "r²SCAN+rVV10": 0.77, "HSE06-D3(BJ)": 0.78, "rev-vdW-DF2": 0.76, "RPBE": 0.73, "ωB97M-V": 0.87}, {"member": "N₂H₄(g) → NH₂* + NH₂*", "note": "Its own record lists a doubt. In its lowest product a fragment is also bonded to a further atom of the surface, and other members may have missed such a form. Its reaction energy is for the product in which NH₂ goes to the N atom and NH₂ to the Al atom, and its other values are for a path on which NH₂ goes to the Al atom and NH₂ to the N atom.", "r²SCAN+rVV10": 1.32, "HSE06-D3(BJ)": 1.88, "rev-vdW-DF2": 1.25, "RPBE": 1.13}, {"member": "N₂H₄(g) → N₂H₃* + H*", "r²SCAN+rVV10": 0.48, "HSE06-D3(BJ)": 0.5, "rev-vdW-DF2": 0.5, "RPBE": 0.47, "ωB97M-V": 0.54}, {"member": "SiH₄(g) → SiH₃* + H*", "r²SCAN+rVV10": 0.03, "HSE06-D3(BJ)": -0.01, "rev-vdW-DF2": 0.06, "RPBE": 0.1, "ωB97M-V": 0.05}], "agreement": {"margin": 0.03, "all methods but RPBE": {"on_each_member's_sign": {"agree": 6, "disagree": 0, "too_close_to_tell": 2}, "on_each_pair's_order": {"agree": 26, "disagree": 0, "too_close_to_tell": 2}}, "all methods": {"on_each_member's_sign": {"agree": 6, "disagree": 0, "too_close_to_tell": 2}, "on_each_pair's_order": {"agree": 24, "disagree": 0, "too_close_to_tell": 4}}, "HSE06-D3(BJ) against r²SCAN+rVV10": {"on_each_member's_sign": {"agree": 7, "disagree": 0, "too_close_to_tell": 1}, "on_each_pair's_order": {"agree": 27, "disagree": 0, "too_close_to_tell": 1}, "mean_difference": 0.065, "mean_absolute_difference_as_percent_of_the_mean_size": 17.8, "mean_absolute_difference_in_changes_between_members_as_percent_of_their_mean_size": 32.1}, "rev-vdW-DF2 against r²SCAN+rVV10": {"on_each_member's_sign": {"agree": 7, "disagree": 0, "too_close_to_tell": 1}, "on_each_pair's_order": {"agree": 27, "disagree": 0, "too_close_to_tell": 1}, "mean_difference": -0.00375, "mean_absolute_difference_as_percent_of_the_mean_size": 4.2, "mean_absolute_difference_in_changes_between_members_as_percent_of_their_mean_size": 6.8}, "ωB97M-V against r²SCAN+rVV10": {"on_each_member's_sign": {"agree": 5, "disagree": 0, "too_close_to_tell": 2}, "on_each_pair's_order": {"agree": 20, "disagree": 0, "too_close_to_tell": 1}, "mean_difference": 0.0571, "mean_absolute_difference_as_percent_of_the_mean_size": 18.3, "mean_absolute_difference_in_changes_between_members_as_percent_of_their_mean_size": 21.6}, "RPBE against r²SCAN+rVV10": {"on_each_member's_sign": {"agree": 7, "disagree": 0, "too_close_to_tell": 1}, "on_each_pair's_order": {"agree": 25, "disagree": 0, "too_close_to_tell": 3}, "mean_difference": -0.0238, "mean_absolute_difference_as_percent_of_the_mean_size": 14.6, "mean_absolute_difference_in_changes_between_members_as_percent_of_their_mean_size": 22.3}}}, {"quantity": "the largest rise on the whole way from the reactants to the products, any desorption included, in eV", "methods_and_checks": ["Plane-wave PAW DFT on slabs in the DFT code, with no zero-point terms. A learned potential proposed the structures, r²SCAN+rVV10 converged them, and any other method is a single point on those. This sort of step missed our check against measurements. Against 3 measured activation energies of hydrides' and HCl's sticking on Si(001) and Ge(001), with zero-point terms added and the lowest of our mechanisms for each, r²SCAN+rVV10 was off by 0.33 eV on average (98% of their mean size), and too low in each. On the same structures the error was 0.26 eV (77%) in HSE06-D3(BJ), 0.21 eV (62%) in rev-vdW-DF2, 0.19 eV (57%) in RPBE. An apparent activation energy of sticking is only a rough measure of the saddle's energy from the gas. RPBE has no dispersion term, so can put a state that dispersion binds, as it does a large adsorbed molecule, far too high. The methods' agreement is therefore also counted without it."], "members": [{"member": "Al(CH₃)₃(g) → Al(CH₃)₂* + CH₃*", "note": "In its lowest product a fragment is also bonded to a further atom of the surface, and other members may have missed such a form.", "r²SCAN+rVV10": 0.07, "HSE06-D3(BJ)": 0.07, "rev-vdW-DF2": 0.05, "RPBE": 0.07, "ωB97M-V": 0.02}, {"member": "AlCl₃(g) → AlCl₂* + Cl*", "r²SCAN+rVV10": 0.24, "HSE06-D3(BJ)": 0.26, "rev-vdW-DF2": 0.24, "RPBE": 0.09, "ωB97M-V": 0.27}, {"member": "C₃H₈(g) → CH(CH₃)₂* + H*", "r²SCAN+rVV10": 0.84, "HSE06-D3(BJ)": 0.85, "rev-vdW-DF2": 0.84, "RPBE": 1.04, "ωB97M-V": 1.02}, {"member": "Ga(CH₃)₃(g) → Ga(CH₃)₂* + CH₃*", "note": "No saddle was found. In its lowest product a fragment is also bonded to a further atom of the surface, and other members may have missed such a form.", "r²SCAN+rVV10": 0.0}, {"member": "Ga(C₂H₅)₃(g) → Ga(C₂H₅)₂* + C₂H₅*", "note": "A path with no barrier was found. The rise from the adsorbed complex is unknown."}, {"member": "GaCl₃(g) → GaCl₂* + Cl*", "note": "Only a later part of the step has a saddle."}, {"member": "GeH₄(g) → GeH₃* + H*", "note": "Its reaction energy is for the product in which GeH₃ goes to the Al atom and H to the N atom, and its other values are for a path on which GeH₃ goes to the N atom and H to the Al atom.", "r²SCAN+rVV10": 0.3, "HSE06-D3(BJ)": 0.24, "rev-vdW-DF2": 0.32, "RPBE": 0.35, "ωB97M-V": 0.36}, {"member": "H₂O(g) → OH* + H*", "note": "No path was found."}, {"member": "In(CH₃)₃(g) → In(CH₃)₂* + CH₃*", "note": "No saddle was found. Its own record lists a doubt.", "r²SCAN+rVV10": 0.0}, {"member": "Mg(C₅H₅)₂(g) → MgC₅H₅* + C₅H₅*", "note": "No stable product was found."}, {"member": "NH₃(g) → NH₂* + H*", "note": "In its lowest product a fragment is also bonded to a further atom of the surface, and other members may have missed such a form.", "r²SCAN+rVV10": 0.77, "HSE06-D3(BJ)": 0.78, "rev-vdW-DF2": 0.76, "RPBE": 0.73, "ωB97M-V": 0.87}, {"member": "N₂H₄(g) → NH₂* + NH₂*", "note": "Its own record lists a doubt. In its lowest product a fragment is also bonded to a further atom of the surface, and other members may have missed such a form. Its reaction energy is for the product in which NH₂ goes to the N atom and NH₂ to the Al atom, and its other values are for a path on which NH₂ goes to the Al atom and NH₂ to the N atom.", "r²SCAN+rVV10": 1.32, "HSE06-D3(BJ)": 1.88, "rev-vdW-DF2": 1.25, "RPBE": 1.13}, {"member": "N₂H₄(g) → N₂H₃* + H*", "r²SCAN+rVV10": 0.48, "HSE06-D3(BJ)": 0.5, "rev-vdW-DF2": 0.5, "RPBE": 0.47, "ωB97M-V": 0.54}, {"member": "SiH₄(g) → SiH₃* + H*", "r²SCAN+rVV10": 0.03, "HSE06-D3(BJ)": -0.01, "rev-vdW-DF2": 0.06, "RPBE": 0.1, "ωB97M-V": 0.05}], "agreement": {"margin": 0.03, "all methods but RPBE": {"on_each_member's_sign": {"agree": 6, "disagree": 0, "too_close_to_tell": 2}, "on_each_pair's_order": {"agree": 26, "disagree": 0, "too_close_to_tell": 2}}, "all methods": {"on_each_member's_sign": {"agree": 6, "disagree": 0, "too_close_to_tell": 2}, "on_each_pair's_order": {"agree": 24, "disagree": 0, "too_close_to_tell": 4}}, "HSE06-D3(BJ) against r²SCAN+rVV10": {"on_each_member's_sign": {"agree": 7, "disagree": 0, "too_close_to_tell": 1}, "on_each_pair's_order": {"agree": 27, "disagree": 0, "too_close_to_tell": 1}, "mean_difference": 0.065, "mean_absolute_difference_as_percent_of_the_mean_size": 17.8, "mean_absolute_difference_in_changes_between_members_as_percent_of_their_mean_size": 32.1}, "rev-vdW-DF2 against r²SCAN+rVV10": {"on_each_member's_sign": {"agree": 7, "disagree": 0, "too_close_to_tell": 1}, "on_each_pair's_order": {"agree": 27, "disagree": 0, "too_close_to_tell": 1}, "mean_difference": -0.00375, "mean_absolute_difference_as_percent_of_the_mean_size": 4.2, "mean_absolute_difference_in_changes_between_members_as_percent_of_their_mean_size": 6.8}, "ωB97M-V against r²SCAN+rVV10": {"on_each_member's_sign": {"agree": 5, "disagree": 0, "too_close_to_tell": 2}, "on_each_pair's_order": {"agree": 20, "disagree": 0, "too_close_to_tell": 1}, "mean_difference": 0.0571, "mean_absolute_difference_as_percent_of_the_mean_size": 18.3, "mean_absolute_difference_in_changes_between_members_as_percent_of_their_mean_size": 21.6}, "RPBE against r²SCAN+rVV10": {"on_each_member's_sign": {"agree": 7, "disagree": 0, "too_close_to_tell": 1}, "on_each_pair's_order": {"agree": 25, "disagree": 0, "too_close_to_tell": 3}, "mean_difference": -0.00875, "mean_absolute_difference_as_percent_of_the_mean_size": 17.5, "mean_absolute_difference_in_changes_between_members_as_percent_of_their_mean_size": 28.1}}}, {"quantity": "the saddle's energy from the gas, in eV", "methods_and_checks": ["Plane-wave PAW DFT on slabs in the DFT code, with no zero-point terms. A learned potential proposed the structures, r²SCAN+rVV10 converged them, and any other method is a single point on those. This sort of step missed our check against measurements. Against 3 measured activation energies of hydrides' and HCl's sticking on Si(001) and Ge(001), with zero-point terms added and the lowest of our mechanisms for each, r²SCAN+rVV10 was off by 0.33 eV on average (98% of their mean size), and too low in each. On the same structures the error was 0.26 eV (77%) in HSE06-D3(BJ), 0.21 eV (62%) in rev-vdW-DF2, 0.19 eV (57%) in RPBE. An apparent activation energy of sticking is only a rough measure of the saddle's energy from the gas. RPBE has no dispersion term, so can put a state that dispersion binds, as it does a large adsorbed molecule, far too high. The methods' agreement is therefore also counted without it."], "members": [{"member": "Al(CH₃)₃(g) → Al(CH₃)₂* + CH₃*", "note": "In its lowest product a fragment is also bonded to a further atom of the surface, and other members may have missed such a form.", "r²SCAN+rVV10": -2.94, "HSE06-D3(BJ)": -3.17, "rev-vdW-DF2": -2.66, "RPBE": -1.62, "ωB97M-V": -3.04}, {"member": "AlCl₃(g) → AlCl₂* + Cl*", "r²SCAN+rVV10": -4.03, "HSE06-D3(BJ)": -4.39, "rev-vdW-DF2": -3.73, "RPBE": -2.77, "ωB97M-V": -4.13}, {"member": "C₃H₈(g) → CH(CH₃)₂* + H*", "r²SCAN+rVV10": 0.24, "HSE06-D3(BJ)": 0.15, "rev-vdW-DF2": 0.34, "RPBE": 1.04, "ωB97M-V": 0.38}, {"member": "Ga(CH₃)₃(g) → Ga(CH₃)₂* + CH₃*", "note": "A path with no barrier was found."}, {"member": "Ga(C₂H₅)₃(g) → Ga(C₂H₅)₂* + C₂H₅*", "note": "A path with no barrier was found."}, {"member": "GaCl₃(g) → GaCl₂* + Cl*", "note": "Only a later part of the step has a saddle."}, {"member": "GeH₄(g) → GeH₃* + H*", "note": "Its reaction energy is for the product in which GeH₃ goes to the Al atom and H to the N atom, and its other values are for a path on which GeH₃ goes to the N atom and H to the Al atom.", "r²SCAN+rVV10": -0.26, "HSE06-D3(BJ)": -0.44, "rev-vdW-DF2": -0.17, "RPBE": 0.31, "ωB97M-V": -0.21}, {"member": "H₂O(g) → OH* + H*", "note": "No path was found."}, {"member": "In(CH₃)₃(g) → In(CH₃)₂* + CH₃*", "note": "A path with no barrier was found."}, {"member": "Mg(C₅H₅)₂(g) → MgC₅H₅* + C₅H₅*", "note": "No stable product was found."}, {"member": "NH₃(g) → NH₂* + H*", "note": "In its lowest product a fragment is also bonded to a further atom of the surface, and other members may have missed such a form.", "r²SCAN+rVV10": -1.18, "HSE06-D3(BJ)": -1.18, "rev-vdW-DF2": -1.06, "RPBE": -0.65, "ωB97M-V": -1.03}, {"member": "N₂H₄(g) → NH₂* + NH₂*", "note": "Its own record lists a doubt. In its lowest product a fragment is also bonded to a further atom of the surface, and other members may have missed such a form. Its reaction energy is for the product in which NH₂ goes to the N atom and NH₂ to the Al atom, and its other values are for a path on which NH₂ goes to the Al atom and NH₂ to the N atom.", "r²SCAN+rVV10": -1.38, "HSE06-D3(BJ)": -0.8, "rev-vdW-DF2": -1.3, "RPBE": -0.66}, {"member": "N₂H₄(g) → N₂H₃* + H*", "r²SCAN+rVV10": -2.22, "HSE06-D3(BJ)": -2.19, "rev-vdW-DF2": -2.04, "RPBE": -1.33, "ωB97M-V": -2.07}, {"member": "SiH₄(g) → SiH₃* + H*", "r²SCAN+rVV10": -0.51, "HSE06-D3(BJ)": -0.68, "rev-vdW-DF2": -0.41, "RPBE": 0.03, "ωB97M-V": -0.5}], "agreement": {"margin": 0.03, "all methods but RPBE": {"on_each_member's_sign": {"agree": 8, "disagree": 0}, "on_each_pair's_order": {"agree": 27, "disagree": 1}}, "all methods": {"on_each_member's_sign": {"agree": 6, "disagree": 1, "too_close_to_tell": 1}, "on_each_pair's_order": {"agree": 27, "disagree": 1}}, "HSE06-D3(BJ) against r²SCAN+rVV10": {"on_each_member's_sign": {"agree": 8, "disagree": 0}, "on_each_pair's_order": {"agree": 27, "disagree": 1}, "mean_difference": -0.0525, "mean_absolute_difference_as_percent_of_the_mean_size": 12.9, "mean_absolute_difference_in_changes_between_members_as_percent_of_their_mean_size": 17.5}, "rev-vdW-DF2 against r²SCAN+rVV10": {"on_each_member's_sign": {"agree": 8, "disagree": 0}, "on_each_pair's_order": {"agree": 28, "disagree": 0}, "mean_difference": 0.156, "mean_absolute_difference_as_percent_of_the_mean_size": 9.8, "mean_absolute_difference_in_changes_between_members_as_percent_of_their_mean_size": 5.7}, "ωB97M-V against r²SCAN+rVV10": {"on_each_member's_sign": {"agree": 7, "disagree": 0}, "on_each_pair's_order": {"agree": 21, "disagree": 0}, "mean_difference": 0.0429, "mean_absolute_difference_as_percent_of_the_mean_size": 6.2, "mean_absolute_difference_in_changes_between_members_as_percent_of_their_mean_size": 6.9}, "RPBE against r²SCAN+rVV10": {"on_each_member's_sign": {"agree": 6, "disagree": 1, "too_close_to_tell": 1}, "on_each_pair's_order": {"agree": 27, "disagree": 0, "too_close_to_tell": 1}, "mean_difference": 0.829, "mean_absolute_difference_as_percent_of_the_mean_size": 52.0, "mean_absolute_difference_in_changes_between_members_as_percent_of_their_mean_size": 20.9}}}, {"quantity": "the adsorption energy, in eV", "methods_and_checks": ["Plane-wave PAW DFT on slabs in the DFT code, with no zero-point terms. A learned potential proposed the structures, r²SCAN+rVV10 converged them, and any other method is a single point on those. This sort of step missed our check against measurements. Against 3 measured activation energies of hydrides' and HCl's sticking on Si(001) and Ge(001), with zero-point terms added and the lowest of our mechanisms for each, r²SCAN+rVV10 was off by 0.33 eV on average (98% of their mean size), and too low in each. On the same structures the error was 0.26 eV (77%) in HSE06-D3(BJ), 0.21 eV (62%) in rev-vdW-DF2, 0.19 eV (57%) in RPBE. An apparent activation energy of sticking is only a rough measure of the saddle's energy from the gas. RPBE has no dispersion term, so can put a state that dispersion binds, as it does a large adsorbed molecule, far too high. The methods' agreement is therefore also counted without it."], "members": [{"member": "Al(CH₃)₃(g) → Al(CH₃)₂* + CH₃*", "note": "In its lowest product a fragment is also bonded to a further atom of the surface, and other members may have missed such a form.", "r²SCAN+rVV10": -3.02, "HSE06-D3(BJ)": -3.25, "rev-vdW-DF2": -2.71, "RPBE": -1.69, "ωB97M-V": -3.06}, {"member": "AlCl₃(g) → AlCl₂* + Cl*", "r²SCAN+rVV10": -4.28, "HSE06-D3(BJ)": -4.66, "rev-vdW-DF2": -3.97, "RPBE": -2.86, "ωB97M-V": -4.4}, {"member": "C₃H₈(g) → CH(CH₃)₂* + H*", "r²SCAN+rVV10": -0.6, "HSE06-D3(BJ)": -0.7, "rev-vdW-DF2": -0.5, "RPBE": 0.11, "ωB97M-V": -0.64}, {"member": "Ga(C₂H₅)₃(g) → Ga(C₂H₅)₂* + C₂H₅*", "r²SCAN+rVV10": -2.64, "HSE06-D3(BJ)": -2.91, "rev-vdW-DF2": -2.22, "RPBE": -0.52, "ωB97M-V": -2.72}, {"member": "GaCl₃(g) → GaCl₂* + Cl*", "note": "Its own record lists a doubt. Its path starts with one bond already parted, for which no saddle was located.", "r²SCAN+rVV10": -3.98, "HSE06-D3(BJ)": -4.26, "rev-vdW-DF2": -3.64, "RPBE": -2.44, "ωB97M-V": -4.01}, {"member": "GeH₄(g) → GeH₃* + H*", "note": "Its reaction energy is for the product in which GeH₃ goes to the Al atom and H to the N atom, and its other values are for a path on which GeH₃ goes to the N atom and H to the Al atom.", "r²SCAN+rVV10": -0.56, "HSE06-D3(BJ)": -0.68, "rev-vdW-DF2": -0.49, "RPBE": -0.04, "ωB97M-V": -0.57}, {"member": "Mg(C₅H₅)₂(g) → MgC₅H₅* + C₅H₅*", "note": "Its own record lists a doubt. Its path starts with a bond already parted, so its barrier may be only a later part's.", "r²SCAN+rVV10": -3.51, "HSE06-D3(BJ)": -3.94, "rev-vdW-DF2": -3.23, "RPBE": -1.4, "ωB97M-V": -3.6}, {"member": "NH₃(g) → NH₂* + H*", "note": "In its lowest product a fragment is also bonded to a further atom of the surface, and other members may have missed such a form.", "r²SCAN+rVV10": -1.95, "HSE06-D3(BJ)": -1.96, "rev-vdW-DF2": -1.82, "RPBE": -1.37, "ωB97M-V": -1.89}, {"member": "N₂H₄(g) → NH₂* + NH₂*", "note": "Its own record lists a doubt. In its lowest product a fragment is also bonded to a further atom of the surface, and other members may have missed such a form. Its reaction energy is for the product in which NH₂ goes to the N atom and NH₂ to the Al atom, and its other values are for a path on which NH₂ goes to the Al atom and NH₂ to the N atom.", "r²SCAN+rVV10": -2.71, "HSE06-D3(BJ)": -2.68, "rev-vdW-DF2": -2.55, "RPBE": -1.8}, {"member": "N₂H₄(g) → N₂H₃* + H*", "r²SCAN+rVV10": -2.71, "HSE06-D3(BJ)": -2.68, "rev-vdW-DF2": -2.55, "RPBE": -1.8, "ωB97M-V": -2.61}, {"member": "SiH₄(g) → SiH₃* + H*", "r²SCAN+rVV10": -0.54, "HSE06-D3(BJ)": -0.67, "rev-vdW-DF2": -0.47, "RPBE": -0.07, "ωB97M-V": -0.55}], "agreement": {"margin": 0.03, "all methods but RPBE": {"on_each_member's_sign": {"agree": 11, "disagree": 0}, "on_each_pair's_order": {"agree": 49, "disagree": 2, "too_close_to_tell": 4}}, "all methods": {"on_each_member's_sign": {"agree": 10, "disagree": 1}, "on_each_pair's_order": {"agree": 42, "disagree": 10, "too_close_to_tell": 3}}, "HSE06-D3(BJ) against r²SCAN+rVV10": {"on_each_member's_sign": {"agree": 11, "disagree": 0}, "on_each_pair's_order": {"agree": 49, "disagree": 2, "too_close_to_tell": 4}, "mean_difference": -0.172, "mean_absolute_difference_as_percent_of_the_mean_size": 7.6, "mean_absolute_difference_in_changes_between_members_as_percent_of_their_mean_size": 12.0}, "rev-vdW-DF2 against r²SCAN+rVV10": {"on_each_member's_sign": {"agree": 11, "disagree": 0}, "on_each_pair's_order": {"agree": 51, "disagree": 0, "too_close_to_tell": 4}, "mean_difference": 0.214, "mean_absolute_difference_as_percent_of_the_mean_size": 8.9, "mean_absolute_difference_in_changes_between_members_as_percent_of_their_mean_size": 9.1}, "ωB97M-V against r²SCAN+rVV10": {"on_each_member's_sign": {"agree": 10, "disagree": 0}, "on_each_pair's_order": {"agree": 43, "disagree": 1, "too_close_to_tell": 1}, "mean_difference": -0.026, "mean_absolute_difference_as_percent_of_the_mean_size": 2.4, "mean_absolute_difference_in_changes_between_members_as_percent_of_their_mean_size": 4.6}, "RPBE against r²SCAN+rVV10": {"on_each_member's_sign": {"agree": 10, "disagree": 1}, "on_each_pair's_order": {"agree": 44, "disagree": 8, "too_close_to_tell": 3}, "mean_difference": 1.15, "mean_absolute_difference_as_percent_of_the_mean_size": 47.6, "mean_absolute_difference_in_changes_between_members_as_percent_of_their_mean_size": 44.6}}}, {"quantity": "the reaction energy, in eV", "methods_and_checks": ["Plane-wave PAW DFT on slabs in the DFT code, with no zero-point terms. A learned potential proposed the structures, r²SCAN+rVV10 converged them, and any other method is a single point on those. This sort of step missed our check against measurements. Against 3 measured activation energies of hydrides' and HCl's sticking on Si(001) and Ge(001), with zero-point terms added and the lowest of our mechanisms for each, r²SCAN+rVV10 was off by 0.33 eV on average (98% of their mean size), and too low in each. On the same structures the error was 0.26 eV (77%) in HSE06-D3(BJ), 0.21 eV (62%) in rev-vdW-DF2, 0.19 eV (57%) in RPBE. An apparent activation energy of sticking is only a rough measure of the saddle's energy from the gas. RPBE has no dispersion term, so can put a state that dispersion binds, as it does a large adsorbed molecule, far too high. The methods' agreement is therefore also counted without it."], "members": [{"member": "Al(CH₃)₃(g) → Al(CH₃)₂* + CH₃*", "note": "In its lowest product a fragment is also bonded to a further atom of the surface, and other members may have missed such a form.", "r²SCAN+rVV10": -3.52, "HSE06-D3(BJ)": -3.78, "rev-vdW-DF2": -3.19, "RPBE": -2.14, "ωB97M-V": -3.57}, {"member": "AlCl₃(g) → AlCl₂* + Cl*", "r²SCAN+rVV10": -4.38, "HSE06-D3(BJ)": -4.74, "rev-vdW-DF2": -4.07, "RPBE": -3.04, "ωB97M-V": -4.51}, {"member": "C₃H₈(g) → CH(CH₃)₂* + H*", "r²SCAN+rVV10": -1.59, "HSE06-D3(BJ)": -1.76, "rev-vdW-DF2": -1.44, "RPBE": -0.71, "ωB97M-V": -1.67}, {"member": "Ga(CH₃)₃(g) → Ga(CH₃)₂* + CH₃*", "note": "In its lowest product a fragment is also bonded to a further atom of the surface, and other members may have missed such a form.", "r²SCAN+rVV10": -2.64, "HSE06-D3(BJ)": -2.87, "rev-vdW-DF2": -2.32, "RPBE": -1.22, "ωB97M-V": -2.67}, {"member": "Ga(C₂H₅)₃(g) → Ga(C₂H₅)₂* + C₂H₅*", "note": "In RPBE another of its products lies lower.", "r²SCAN+rVV10": -3.0, "HSE06-D3(BJ)": -3.32, "rev-vdW-DF2": -2.65, "RPBE": -0.94, "ωB97M-V": -3.11}, {"member": "GaCl₃(g) → GaCl₂* + Cl*", "note": "Its own record lists a doubt.", "r²SCAN+rVV10": -4.1, "HSE06-D3(BJ)": -4.39, "rev-vdW-DF2": -3.76, "RPBE": -2.64, "ωB97M-V": -4.17}, {"member": "GeH₄(g) → GeH₃* + H*", "note": "Its reaction energy is for the product in which GeH₃ goes to the Al atom and H to the N atom, and its other values are for a path on which GeH₃ goes to the N atom and H to the Al atom.", "r²SCAN+rVV10": -2.3, "HSE06-D3(BJ)": -2.53, "rev-vdW-DF2": -2.16, "RPBE": -1.7, "ωB97M-V": -2.29}, {"member": "H₂O(g) → OH* + H*", "note": "Its own record lists a doubt.", "r²SCAN+rVV10": -3.19, "HSE06-D3(BJ)": -3.14, "rev-vdW-DF2": -2.95, "RPBE": -2.59, "ωB97M-V": -3.16}, {"member": "In(CH₃)₃(g) → In(CH₃)₂* + CH₃*", "note": "Its own record lists a doubt.", "r²SCAN+rVV10": -2.63, "HSE06-D3(BJ)": -2.84, "rev-vdW-DF2": -2.34, "RPBE": -1.25, "ωB97M-V": -2.67}, {"member": "NH₃(g) → NH₂* + H*", "note": "In its lowest product a fragment is also bonded to a further atom of the surface, and other members may have missed such a form.", "r²SCAN+rVV10": -2.75, "HSE06-D3(BJ)": -2.74, "rev-vdW-DF2": -2.59, "RPBE": -2.16, "ωB97M-V": -2.74}, {"member": "N₂H₄(g) → NH₂* + NH₂*", "note": "Its own record lists a doubt. In its lowest product a fragment is also bonded to a further atom of the surface, and other members may have missed such a form. Its reaction energy is for the product in which NH₂ goes to the N atom and NH₂ to the Al atom, and its other values are for a path on which NH₂ goes to the Al atom and NH₂ to the N atom.", "r²SCAN+rVV10": -3.23, "HSE06-D3(BJ)": -3.17, "rev-vdW-DF2": -3.05, "RPBE": -2.42}, {"member": "N₂H₄(g) → N₂H₃* + H*", "r²SCAN+rVV10": -3.71, "HSE06-D3(BJ)": -3.72, "rev-vdW-DF2": -3.46, "RPBE": -2.78, "ωB97M-V": -3.71}, {"member": "SiH₄(g) → SiH₃* + H*", "r²SCAN+rVV10": -2.58, "HSE06-D3(BJ)": -2.77, "rev-vdW-DF2": -2.38, "RPBE": -1.75, "ωB97M-V": -2.61}], "agreement": {"margin": 0.03, "all methods but RPBE": {"on_each_member's_sign": {"agree": 13, "disagree": 0}, "on_each_pair's_order": {"agree": 68, "disagree": 7, "too_close_to_tell": 3}}, "all methods": {"on_each_member's_sign": {"agree": 13, "disagree": 0}, "on_each_pair's_order": {"agree": 57, "disagree": 18, "too_close_to_tell": 3}}, "HSE06-D3(BJ) against r²SCAN+rVV10": {"on_each_member's_sign": {"agree": 13, "disagree": 0}, "on_each_pair's_order": {"agree": 70, "disagree": 5, "too_close_to_tell": 3}, "mean_difference": -0.165, "mean_absolute_difference_as_percent_of_the_mean_size": 6.0, "mean_absolute_difference_in_changes_between_members_as_percent_of_their_mean_size": 18.8}, "rev-vdW-DF2 against r²SCAN+rVV10": {"on_each_member's_sign": {"agree": 13, "disagree": 0}, "on_each_pair's_order": {"agree": 75, "disagree": 2, "too_close_to_tell": 1}, "mean_difference": 0.251, "mean_absolute_difference_as_percent_of_the_mean_size": 8.2, "mean_absolute_difference_in_changes_between_members_as_percent_of_their_mean_size": 10.4}, "ωB97M-V against r²SCAN+rVV10": {"on_each_member's_sign": {"agree": 12, "disagree": 0}, "on_each_pair's_order": {"agree": 65, "disagree": 0, "too_close_to_tell": 1}, "mean_difference": -0.0408, "mean_absolute_difference_as_percent_of_the_mean_size": 1.6, "mean_absolute_difference_in_changes_between_members_as_percent_of_their_mean_size": 6.4}, "RPBE against r²SCAN+rVV10": {"on_each_member's_sign": {"agree": 13, "disagree": 0}, "on_each_pair's_order": {"agree": 63, "disagree": 13, "too_close_to_tell": 2}, "mean_difference": 1.1, "mean_absolute_difference_as_percent_of_the_mean_size": 36.0, "mean_absolute_difference_in_changes_between_members_as_percent_of_their_mean_size": 56.9}}}]}